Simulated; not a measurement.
{"title": "The residual resistivity of CuAl2 (θ phase) with C between the sites, 11.9 for each 100 of all its sites", "composition, at.%": {"Cu": 29.8, "Al": 59.6, "C": 10.6}, "the perfect crystal": "CuAl2 (θ phase), I4/mcm (140)", "series": ["The residual resistivity of CuAl2 (θ phase) with C between the sites", "The residual resistivity of CuAl2 (θ phase) with defects, about 12 for each 100 of all the crystal's sites", "The residual resistivity of conductors with C between the sites, about 12 for each 100 of all the crystal's sites"], "method": "The Kubo–Greenwood formula, summed by our own script on the levels and velocities of plane-wave PAW DFT in VASP 6.6.1, in r²SCAN, PBEsol and LDA, all on structures that PBEsol relaxed at 520 eV on 2×2×2 k-points. Each method has one self-consistent run on each cell, on 8 other inequivalent k-points, at 400 eV, with a Gaussian smearing of 0.1 eV and the PBE PAW datasets C, Al and Cu. The runs have no spin, and no moments were tried. A periodic cell conducts perfectly by itself, so each one's conductivity, as a mean over directions, was summed with an added scattering rate η of 0.1 to 0.5 eV (a Lorentzian's half width), and fitted to 1/(ρ + aη) + cη. The result is the cells' mean ρ, and the extrapolation is our own. The atoms are at rest, so it leaves out phonons, as well as grain boundaries, surfaces, spin–orbit coupling and localisation beyond the cell.", "structures found by": "Three supercells of different shapes each had 70 Cu and 140 Al sites. In each, 25 C atoms were put at random, but at least 2.45 Å apart, on images of one place. That place is the lowest that the learned potential PET-MAD found for a lone one, by relaxing it from 8 holes and points between neighbours. Each cell was shaken and relaxed on PET-MAD, and PBEsol then relaxed its atoms and its cell. The disorder is frozen in, and wasn't annealed. We didn't calculate whether the crystal would hold so much, or would hold it in this form, so a real film may instead have other defects, clusters or a second phase.", "our tests": "We compared about 680 of our results with about 3 defects for each 100 sites, in PBEsol, with the dilute limit by another method and program, which they needn't match exactly. In hosts with ample carriers, about 530 defects with no spin gave a median of 0.99 times that limit, with four fifths between 0.78 and 1.22 times, and all between 0.3 and 2.5. Another 70 weak scatterers, whose limit is under 5 µΩ·cm, gave 0.8 to 2.3 times, and 34 that were run with spin 0.2 to 1.9. In semimetals and other hosts with few carriers, 46 gave 0.1 to 3.3 times. That leaves out the cases that we call unresolved and ten whose guests lay in another place, and no larger amount was compared. The functionals share these errors, so their spread is no bound on them.", "lab check": "This method narrowly passed its lab check on crystals. r²SCAN (or PBEsol, for three with moments) was off by a factor of 1.32 on average, where our limit for passing is 1.35, against the measured residual resistivities of 21 crystals with 2 to 26% of vacancies or solutes. It gave 0.6 to 1.3 times the measured value, but 3.5 times for one nitride whose perfect crystal is unstable. It put in the right order all ten pairs that differ only in amount, and whose measured values differ by over 20%. None had interstitials or exchanged atoms, and none was of NiAl, TiN, Ru, Mo, Rh or Ir.", "results": {"r²SCAN": {"the residual resistivity, in µΩ·cm": 109, "the same from each cell alone, µΩ·cm": [113, 115, 100], "the same from η of 0.2 to 0.6 eV, µΩ·cm": 112, "the same for the perfect crystal, which should give zero, µΩ·cm": 0.8, "states at the Fermi level, per eV and atom": 0.23, "the perfect crystal's states there": 0.29}, "PBEsol": {"the residual resistivity, in µΩ·cm": 104, "the same from each cell alone, µΩ·cm": [108, 107, 95.7], "the same from η of 0.2 to 0.6 eV, µΩ·cm": 106, "the same for the perfect crystal, which should give zero, µΩ·cm": 0.7, "states at the Fermi level, per eV and atom": 0.25, "the perfect crystal's states there": 0.31}, "LDA": {"the residual resistivity, in µΩ·cm": 103, "the same from each cell alone, µΩ·cm": [108, 107, 95.5], "the same from η of 0.2 to 0.6 eV, µΩ·cm": 106, "the same for the perfect crystal, which should give zero, µΩ·cm": 0.7, "states at the Fermi level, per eV and atom": 0.25, "the perfect crystal's states there": 0.31}}, "the methods' range, as % of their mean": 6, "the resistivity over the number of defects for each 100 of all the sites, µΩ·cm": {"r²SCAN": 9.2, "PBEsol": 8.7, "LDA": 8.7}, "each element's rough share of the states at the Fermi level within the atoms' spheres, in r²SCAN, %": {"Cu": 53, "Al": 35, "C": 12}, "the relaxed cells, in PBEsol": {"density, g/cm³": 4.43, "the perfect crystal's density, g/cm³": 4.5, "swelling over the perfect crystal with as many sites, % by volume (unsure by 0.5 points or more)": 5.2, "a guest's mean number of host atoms within 1.25 times its distance from the second nearest": {"Al": 4.9, "Cu": 0.4}, "the largest principal strain of any cell against the perfect crystal, at equal volumes, % (unsure by up to 2 points)": 2.4, "rms move of the atoms from their sites, Å": 0.28, "shortest and typical distance from an atom of the first element to the nearest of the second, Å": {"C–C": [3.14, 3.37], "C–Cu": [2.18, 2.8], "C–Al": [1.93, 1.97], "Cu–Cu": [2.38, 2.44], "Cu–Al": [2.32, 2.47], "Al–Al": [2.52, 2.73]}}, "the first cell": {"vectors, Å": [[-12.083, -5.843, 4.958], [-6.342, 12.291, -4.951], [-2.847, -9.017, -12.278]], "atoms, Å": [["C", -6.24, -3.49, -6.29], ["C", -15.49, -0.29, -13.67], ["C", -11.96, -3.28, -10.95], ["C", -11.53, -8.42, -6.28], ["C", -6.6, 2.72, -3.6], ["C", -2.53, 0.59, -1.18], ["C", -15.68, -0.08, -8.52], ["C", -8.91, 0.44, -3.91], ["C", -12.78, 3.0, -1.45], ["C", -9.52, -6.02, -10.92], ["C", -12.86, 3.66, -10.98], ["C", -12.64, -9.26, -1.2], ["C", -18.95, -2.81, -11.17], ["C", -8.72, -6.19, -6.29], ["C", -8.87, 0.64, -15.78], ["C", -12.47, -3.19, 1.35], ["C", -9.17, 0.74, -8.64], ["C", -2.89, -5.35, -8.46], ["C", -15.57, -6.14, -8.67], ["C", -14.85, 0.65, -1.05], ["C", -17.89, -2.13, -6.1], ["C", -11.38, -2.49, -3.63], ["C", -8.91, 6.6, -8.58], ["C", -8.71, 0.59, 1.03], ["C", -5.7, -2.61, -13.38], ["Al", -17.64, -1.89, -9.87], ["Al", -16.5, -7.12, -7.24], ["Al", -16.29, -4.64, -9.77], ["Al", -17.17, -3.66, -7.22], ["Al", -14.34, 0.99, -12.49], ["Al", -13.29, -3.65, -9.52], ["Al", -13.09, -1.96, -12.13], ["Al", -14.32, -0.73, -9.88], ["Al", -5.02, -7.91, -9.78], ["Al", -10.06, -0.66, -12.32], ["Al", -10.27, 1.4, -14.57], ["Al", -11.58, 2.62, -12.25], ["Al", -14.39, -5.07, -7.4], ["Al", -12.77, -9.62, -5.09], ["Al", -13.07, -7.76, -7.34], ["Al", -14.14, -6.78, -4.91], ["Al", -11.1, -1.77, -9.89], ["Al", -10.26, -7.1, -7.23], ["Al", -10.37, -4.49, -9.95], ["Al", -11.12, -3.71, -7.4], ["Al", -8.3, 1.31, -12.18], ["Al", -6.97, -3.79, -9.85], ["Al", -7.11, -1.72, -12.28], ["Al", -8.09, -0.64, -9.74], ["Al", -7.85, -4.61, -7.28], ["Al", -13.11, 2.24, -9.57], ["Al", -7.38, -7.44, -7.4], ["Al", -7.78, -7.15, -4.8], ["Al", -4.98, -2.03, -9.73], ["Al", -3.92, -6.78, -7.39], ["Al", -4.09, -4.91, -9.97], ["Al", -4.63, -4.04, -7.43], ["Al", -10.8, -7.88, -4.57], ["Al", -16.27, -1.01, -6.9], ["Al", -16.22, 1.31, -9.87], ["Al", -17.36, 2.33, -7.31], ["Al", -14.44, 1.12, -7.39], ["Al", -12.81, -3.65, -4.73], ["Al", -13.06, -1.84, -7.38], ["Al", -14.25, -0.75, -4.91], ["Al", -11.3, 4.39, -9.86], ["Al", -10.11, -0.66, -7.57], ["Al", -10.28, 1.29, -10.15], ["Al", -11.26, 2.33, -7.42], ["Al", -13.57, -10.85, -2.19], ["Al", -7.03, 2.39, -10.02], ["Al", -7.25, 4.21, -12.37], ["Al", -8.15, 5.19, -9.73], ["Al", -11.15, -1.58, -5.32], ["Al", -9.89, -6.88, -2.3], ["Al", -9.9, -4.98, -5.16], ["Al", -10.97, -3.96, -2.35], ["Al", -7.72, 1.31, -7.49], ["Al", -7.02, -3.92, -4.53], ["Al", -6.99, -1.93, -7.43], ["Al", -7.92, -0.98, -4.88], ["Al", -17.05, -1.73, -4.35], ["Al", -3.83, -0.98, -7.4], ["Al", -16.02, -4.88, -4.85], ["Al", -5.03, 2.11, -7.37], ["Al", -5.03, -2.14, -5.19], ["Al", -10.17, 5.36, -7.49], ["Al", -3.92, -4.82, -4.76], ["Al", -5.07, -3.85, -2.36], ["Al", -14.07, -4.93, -2.59], ["Al", -7.46, 7.96, -9.39], ["Al", -12.95, -7.8, -2.57], ["Al", -14.1, -6.63, 0.01], ["Al", -11.26, -8.11, -0.11], ["Al", -16.04, -0.54, -2.11], ["Al", -16.2, 1.21, -4.83], ["Al", -17.49, 2.43, -2.42], ["Al", -8.06, -5.0, -2.32], ["Al", -13.36, 2.3, -5.07], ["Al", -13.25, 4.25, -7.29], ["Al", -14.36, 5.35, -4.98], ["Al", -14.08, 1.69, -2.55], ["Al", -13.12, -3.87, -0.37], ["Al", -12.98, -1.83, -2.5], ["Al", -14.02, -0.85, -0.07], ["Al", -11.43, 4.27, -5.07], ["Al", -10.04, -0.82, -2.72], ["Al", -10.39, 1.37, -4.93], ["Al", -11.25, 2.19, -2.44], ["Al", -8.22, 7.31, -6.88], ["Al", -7.61, 1.8, -5.01], ["Al", -7.05, 4.06, -7.29], ["Al", -8.36, 5.35, -4.94], ["Al", -11.17, -2.01, 0.18], ["Al", -16.31, 5.57, -2.59], ["Al", -9.89, -5.0, 0.02], ["Al", -10.97, -3.96, 2.38], ["Al", -7.9, 1.43, -2.51], ["Al", -7.01, -3.96, 0.01], ["Al", -7.03, -1.98, -2.41], ["Al", -7.96, -0.97, 0.02], ["Al", -5.48, 3.93, -4.85], ["Al", -3.75, -0.71, -2.22], ["Al", -3.92, 1.1, -4.95], ["Al", -5.08, 1.98, -2.57], ["Al", -1.84, 1.35, -2.88], ["Al", -7.12, 8.43, -4.66], ["Al", -0.95, -2.08, -2.49], ["Al", -1.95, -0.92, 0.1], ["Al", -14.29, 7.57, -2.39], ["Al", -13.55, 1.88, -0.03], ["Al", -13.54, 4.53, -2.48], ["Al", -17.39, -3.56, -12.26], ["Al", -5.05, -2.09, -0.05], ["Al", -10.29, 5.4, -2.44], ["Al", -10.27, 7.28, -4.96], ["Al", -11.16, 8.23, -2.57], ["Al", -11.68, 4.18, -0.23], ["Al", -12.68, -9.63, -10.08], ["Al", -10.25, 1.38, 0.04], ["Al", -14.02, -6.82, -9.76], ["Al", -8.31, 7.23, -2.45], ["Al", -7.49, 1.87, -0.04], ["Al", -7.35, 4.27, -2.61], ["Al", -11.11, -3.79, -12.63], ["Al", -17.27, 4.8, -0.03], ["Al", -4.08, 5.36, -2.34], ["Al", -16.34, 1.43, 0.01], ["Al", -8.05, -0.84, -14.72], ["Al", -10.7, -7.38, -9.8], ["Al", -16.44, -0.7, -11.99], ["Al", -9.87, -11.02, -9.81], ["Al", -10.83, -9.92, -7.37], ["Al", -8.24, -4.93, -12.1], ["Al", -6.75, -9.93, -9.76], ["Al", -4.13, 1.11, -0.02], ["Al", -7.97, -6.94, -9.98], ["Al", -16.75, -7.48, -9.78], ["Al", -4.16, -7.02, -12.34], ["Al", -13.22, -1.71, 2.43], ["Al", -4.82, -4.07, -12.39], ["Al", -14.16, -11.01, -7.19], ["Al", -7.6, 1.93, -14.69], ["Al", -19.41, -1.32, -12.38], ["Al", -13.98, -12.55, -4.68], ["Cu", -18.35, -5.43, -8.48], ["Cu", -6.11, 0.21, -10.99], ["Cu", -15.33, -2.76, -11.02], ["Cu", -15.28, -2.66, -8.53], ["Cu", -12.13, 0.29, -13.46], ["Cu", -12.29, 0.21, -11.08], ["Cu", -15.03, -8.83, -6.17], ["Cu", -14.86, -8.93, -3.72], ["Cu", -12.11, -5.73, -8.55], ["Cu", -12.23, -5.61, -6.11], ["Cu", -8.94, -2.63, -11.06], ["Cu", -9.04, -2.82, -8.65], ["Cu", -8.57, -9.35, -6.16], ["Cu", -15.25, 3.27, -8.57], ["Cu", -6.09, -5.85, -8.66], ["Cu", -5.75, -5.71, -6.09], ["Cu", -18.02, 0.23, -8.54], ["Cu", -18.22, 0.13, -5.96], ["Cu", -14.87, -2.97, -6.08], ["Cu", -15.02, -2.83, -3.62], ["Cu", -12.27, 0.16, -8.67], ["Cu", -12.28, 0.32, -6.25], ["Cu", -9.33, 3.44, -11.08], ["Cu", -9.14, 3.1, -8.67], ["Cu", -11.92, -5.87, -3.73], ["Cu", -11.98, -5.87, -1.27], ["Cu", -9.17, -2.63, -6.23], ["Cu", -9.13, -3.01, -3.75], ["Cu", -5.85, 0.02, -8.58], ["Cu", -5.97, 0.06, -6.14], ["Cu", -5.97, -5.97, -3.61], ["Cu", -12.29, 6.33, -6.16], ["Cu", -2.74, -2.92, -6.08], ["Cu", -3.14, -2.65, -3.62], ["Cu", -6.0, 6.11, -8.42], ["Cu", -6.23, 6.15, -6.01], ["Cu", -15.4, 3.27, -6.14], ["Cu", -15.5, 3.39, -3.74], ["Cu", -15.16, -2.75, -1.21], ["Cu", -3.29, 3.35, -3.73], ["Cu", -12.35, 0.34, -3.73], ["Cu", -11.82, -0.04, -1.23], ["Cu", -9.26, 3.31, -6.21], ["Cu", -9.54, 3.46, -3.76], ["Cu", -12.0, -6.03, 1.14], ["Cu", -12.15, -5.81, 3.64], ["Cu", -9.07, -2.82, -1.21], ["Cu", -9.01, -2.9, 1.23], ["Cu", -5.67, -0.27, -3.71], ["Cu", -6.07, 0.07, -1.26], ["Cu", -9.28, 9.37, -6.1], ["Cu", -9.33, 9.36, -3.67], ["Cu", -15.61, 3.58, -1.26], ["Cu", -18.08, -5.76, -11.03], ["Cu", -12.31, 6.26, -3.72], ["Cu", -12.35, 6.44, -1.19], ["Cu", -12.13, 0.23, 1.22], ["Cu", -14.63, -9.12, -8.65], ["Cu", -9.3, 3.25, -1.32], ["Cu", -12.58, -5.38, -11.13], ["Cu", -6.16, 6.2, -3.64], ["Cu", -9.1, -2.82, -13.49], ["Cu", -12.16, -11.61, -8.59], ["Cu", -11.99, -11.79, -6.07], ["Cu", -8.7, -9.18, -11.07], ["Cu", -8.94, -8.95, -8.65], ["Cu", -3.3, 3.16, -1.3], ["Cu", -6.03, -5.86, -11.1], ["Cu", -9.25, 3.62, -15.91], ["Cu", -9.32, 3.43, -13.48]]}, "run_times": ["relaxations with the learned potential PET-MAD, and not DFT, 5 runs (55 to 235 atoms): 43 to 1,645 s each on 4 vCPUs (AMD EPYC).", "PBEsol relaxation, in VASP, 6 runs (210 to 235 atoms): 925 to 9,420 s each on 32 vCPUs (AMD EPYC, Intel Xeon).", "r²SCAN single point with optical matrix elements, in VASP, 6 runs (210 to 235 atoms): 1,583 to 3,109 s each on 32 vCPUs (AMD EPYC, Intel Xeon).", "PBEsol single point with optical matrix elements, in VASP, 6 runs (210 to 235 atoms): 1,181 to 2,532 s each on 32 vCPUs (AMD EPYC, Intel Xeon).", "LDA single point with optical matrix elements, in VASP, 6 runs (210 to 235 atoms): 894 to 2,579 s each on 32 vCPUs (AMD EPYC, Intel Xeon)."]}